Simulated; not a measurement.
{"material": "GaN with Mg on 25% of the cation sites and Sn on 25% of the cation sites, stress-free", "series": ["GaN with 12 Mg on cation sites and 12 X on cation sites, in a cell of 48 formula units, stress-free: the element X changes", "GaN with 12 X on cation sites and 12 Sn on cation sites, in a cell of 48 formula units, stress-free: the element X changes", "GaN with n Mg on cation sites and n Sn on cation sites, in a cell of 48 formula units, stress-free: the number n changes"], "method": "Plane-wave PAW DFT in our DFT code, with static nuclei, in a neutral periodic cell of 48 formula units, Ga24Mg12Sn12N48. Structures were searched with the learned potential PET-MAD, which also proposed the steps, and relaxed on r²SCAN+rVV10's forces at the k-point (¼, ¼, ¼). Values in r²SCAN, PBEsol and LDA are each relaxed again in that functional, on its own lattice, and HSE06's are single points on the r²SCAN+rVV10 structures. Energies, gaps and charges are taken on four k-points that include Γ, after a search for lower electronic states, which also tries spin in the main method, and in the others if the gap is narrow. A gap is between the last filled and the first empty level there, a defect's included. The smooth cutoff is centred at 570 eV, or 510 eV in HSE06. The cell's size and c/a are free, and it keeps its hexagonal or cubic shape. The cations are in one fixed quasi-random arrangement. Coordinations are Hoppe's effective ones, with their weighted bond lengths. The layered structure is the wurtzite's own cell, relaxed with each column's mean buckling held at zero, so it needn't be a minimum. Rock salt and zinc blende have a quasi-random arrangement of their own. Two cells' levels are lined up by the mean electrostatic potential at their N atoms. There is no vibrational, surface or interface energy.", "known_errors": ["The checks against measurements give mean differences, for r²SCAN+rVV10 unless another method is named. Our marks were set beforehand. A value's is in brackets, and changes between compositions or stresses have to be within 50% of their size, with 80% going the right way.", "The lattice constant a, against AlScN and GaScN films: 0.8% off on 13 values (mark 1%); the changes are 31% off; 9 of 9 go the right way. This met our marks.", "The ratio c/a, against AlScN, AlBN, GaScN and ZnMgO films: 0.9% off on 20 values (mark 1.5%); the changes are 33% off; 12 of 12 go the right way. This met our marks.", "The HSE06 gap, against AlScN, AlBN, AlYN and ZnMgO films: 12% off on 13 values (mark 10%); the changes are 39% off; 7 of 8 go the right way. This missed our marks.", "The dopant's share past which rock salt is lower than wurtzite, against where it first appears in films: 33% off on 4 values (mark 25%). This missed our marks. It's 49% against 35 to 40% in AlScN, 37% against 58% in ZnMgO, and 19% against 30% in AlCrN.", "Other dopants weren't checked, nor the effects of vacancies or strain.", "VASP's r²SCAN+rVV10 differs by 1% on 7 energies (of 339 meV per formula unit on average).", "In undoped crystals, on 33 energies (of 350 meV per formula unit on average), the differences from the RPA are 3% for r²SCAN+rVV10, 5% for r²SCAN, 9% for PBEsol, 6% for LDA and 4% for HSE06.", "A doped cell's stress-free phases are searched twice, the second time harder. So a lower form may remain.", "Another quasi-random arrangement of the dopants changed 36 energies between phases by 5% on average, and 27 meV per formula unit at most."], "energy_over_the_wurtzite_phase_meV_per_formula_unit": {"layered hexagonal (held flat)": {"r²SCAN+rVV10": 281.0, "r²SCAN": 290.5, "PBEsol": 268.9, "LDA": 275.9, "HSE06": 292.7, "methods_agree_on_the_sign": "yes"}, "rock salt": {"r²SCAN+rVV10": 392.3, "r²SCAN": 445.4, "PBEsol": 379.6, "LDA": 379.2, "HSE06": 461.4, "methods_agree_on_the_sign": "yes"}, "zinc blende": {"r²SCAN+rVV10": 19.0, "r²SCAN": 19.2, "PBEsol": 16.7, "LDA": 16.0, "HSE06": 23.5, "methods_agree_on_the_sign": "yes"}}, "lowest_of_these": {"r²SCAN+rVV10": "wurtzite", "r²SCAN": "wurtzite", "PBEsol": "wurtzite", "LDA": "wurtzite", "HSE06": "wurtzite"}, "changes": {"from": "GaN, stress-free", "the layered hexagonal (held flat) phase's energy over the wurtzite phase's, in meV per formula unit": {"r²SCAN+rVV10": -209.2, "r²SCAN": -204.9, "PBEsol": -199.2, "LDA": -211.1, "HSE06": -197.0, "methods_agree_on_the_sign": "yes"}, "the rock salt phase's energy over the wurtzite phase's, in meV per formula unit": {"r²SCAN+rVV10": -499.0, "r²SCAN": -501.7, "PBEsol": -480.9, "LDA": -501.4, "HSE06": -493.7, "methods_agree_on_the_sign": "yes"}, "the zinc blende phase's energy over the wurtzite phase's, in meV per formula unit": {"r²SCAN+rVV10": 5.3, "r²SCAN": 5.2, "PBEsol": 5.1, "LDA": 5.2, "HSE06": 4.6, "methods_agree_on_the_sign": "yes"}, "the wurtzite phase's gap, in eV": {"r²SCAN+rVV10": -1.52, "r²SCAN": -1.5, "PBEsol": -1.43, "LDA": -1.54, "HSE06": -1.62, "methods_agree_on_the_sign": "yes"}, "the wurtzite phase's last filled and first empty levels, in eV": {"HSE06": [0.36, -1.26]}}, "phases": {"wurtzite": {"search": "PET-MAD relaxed 51 starts, of which 51 kept this phase, and r²SCAN+rVV10 refined 2.", "r²SCAN+rVV10": {"a_A": 3.301, "c_A": 5.317, "c_over_a": 1.611, "mean_u": 0.3795, "least_and_most_buckling_of_a_column_A": [0.55, 0.73], "volume_per_cation_site_A3": 25.09, "by_element": {"Ga": {"coordination": 3.9, "bond_A": 1.958, "bader_charge_e": 1.65}, "Mg": {"coordination": 3.9, "bond_A": 2.062, "bader_charge_e": 1.7}, "Sn": {"coordination": 3.9, "bond_A": 2.058, "bader_charge_e": 2.0}, "N": {"coordination": 3.9, "bond_A": 2.005, "bader_charge_e": -1.75}}}, "r²SCAN": {"a_A": 3.309, "c_A": 5.33}, "PBEsol": {"a_A": 3.308, "c_A": 5.33}, "LDA": {"a_A": 3.277, "c_A": 5.283}, "gap_eV": {"r²SCAN+rVV10": 0.85, "r²SCAN": 0.86, "PBEsol": 0.46, "LDA": 0.59, "HSE06": 1.64}}, "layered hexagonal (held flat)": {"r²SCAN+rVV10": {"a_A": 3.476, "c_A": 4.612, "c_over_a": 1.327, "mean_u": 0.5, "least_and_most_buckling_of_a_column_A": [0.0, 0.0], "volume_per_cation_site_A3": 24.12, "by_element": {"Ga": {"coordination": 3.7, "bond_A": 1.976, "bader_charge_e": 1.68}, "Mg": {"coordination": 4.3, "bond_A": 2.117, "bader_charge_e": 1.71}, "Sn": {"coordination": 4.5, "bond_A": 2.1, "bader_charge_e": 2.11}, "N": {"coordination": 4.0, "bond_A": 2.04, "bader_charge_e": -1.79}}}, "r²SCAN": {"a_A": 3.479, "c_A": 4.639}, "PBEsol": {"a_A": 3.484, "c_A": 4.628}, "LDA": {"a_A": 3.454, "c_A": 4.582}, "gap_eV": {"r²SCAN+rVV10": 0.67, "r²SCAN": 0.65, "PBEsol": 0.26, "LDA": 0.42, "HSE06": 1.41}, "last_filled_and_first_empty_levels'_shifts_from_the_wurtzite_phase_eV": {"HSE06": [0.36, 0.13]}}, "rock salt": {"search": "PET-MAD relaxed 51 starts, of which 51 kept this phase, and r²SCAN+rVV10 refined 3.", "r²SCAN+rVV10": {"a_A": 4.346, "volume_per_cation_site_A3": 20.52, "by_element": {"Ga": {"coordination": 5.7, "bond_A": 2.125, "bader_charge_e": 1.71}, "Sn": {"coordination": 5.9, "bond_A": 2.172, "bader_charge_e": 2.2}, "Mg": {"coordination": 5.9, "bond_A": 2.221, "bader_charge_e": 1.72}, "N": {"coordination": 5.8, "bond_A": 2.16, "bader_charge_e": -1.83}}}, "r²SCAN": {"a_A": 4.359}, "PBEsol": {"a_A": 4.361}, "LDA": {"a_A": 4.32}, "gap_eV": {"r²SCAN+rVV10": 1.72, "r²SCAN": 1.79, "PBEsol": 1.25, "LDA": 1.28, "HSE06": 2.41}, "last_filled_and_first_empty_levels'_shifts_from_the_wurtzite_phase_eV": {"HSE06": [-0.31, 0.45]}}, "zinc blende": {"search": "PET-MAD relaxed 51 starts, of which 51 kept this phase, and r²SCAN+rVV10 refined 2.", "r²SCAN+rVV10": {"a_A": 4.649, "volume_per_cation_site_A3": 25.11, "by_element": {"Ga": {"coordination": 3.9, "bond_A": 1.958, "bader_charge_e": 1.63}, "Sn": {"coordination": 4.0, "bond_A": 2.063, "bader_charge_e": 1.98}, "Mg": {"coordination": 4.0, "bond_A": 2.06, "bader_charge_e": 1.69}, "N": {"coordination": 3.9, "bond_A": 2.007, "bader_charge_e": -1.73}}}, "r²SCAN": {"a_A": 4.659}, "PBEsol": {"a_A": 4.659}, "LDA": {"a_A": 4.616}, "gap_eV": {"r²SCAN+rVV10": 0.87, "r²SCAN": 0.87, "PBEsol": 0.47, "LDA": 0.6, "HSE06": 1.68}, "last_filled_and_first_empty_levels'_shifts_from_the_wurtzite_phase_eV": {"HSE06": [-0.11, -0.07]}}}, "r²SCAN+rVV10_structure_of_the_wurtzite_phase": {"cell_A": [[9.904, 0.0, 0.0], [0.0, 11.436, 0.0], [0.0, 0.0, 10.635]], "fractional_positions": {"Ga": "0.9947 0.0040 0.0046; 0.1680 0.2427 0.0006; 0.9989 0.0078 0.4986; 0.1606 0.2473 0.5022; 0.0020 0.1705 0.7492; 0.1641 0.4076 0.7483; 0.9967 0.6675 0.2552; 0.9978 0.4961 0.5099; 0.9979 0.6603 0.7459; 0.3263 0.1672 0.2523; 0.4990 0.4134 0.2528; 0.4989 0.2451 0.5075; 0.4991 0.9284 0.2521; 0.4950 0.9265 0.7510; 0.8353 0.2453 0.9886; 0.6712 0.0003 0.5021; 0.8392 0.2446 0.5095; 0.6653 0.1702 0.7447; 0.8301 0.4138 0.7462; 0.6642 0.4957 0.9927; 0.8397 0.9192 0.2536; 0.6701 0.4949 0.5108; 0.8353 0.7526 0.5024; 0.6731 0.6609 0.7513", "Mg": "0.0068 0.1625 0.2457; 0.1696 0.4066 0.2493; 0.1640 0.9276 0.2453; 0.1710 0.9259 0.7498; 0.3335 0.0067 0.0017; 0.3327 0.0091 0.4957; 0.3338 0.1629 0.7395; 0.5026 0.4141 0.7490; 0.3336 0.4923 0.9992; 0.3281 0.6626 0.7544; 0.6722 0.0001 0.9975; 0.8348 0.7536 0.9994", "Sn": "0.0015 0.4944 0.9933; 0.1592 0.7605 0.9939; 0.1548 0.7618 0.5092; 0.4974 0.2503 0.9912; 0.5029 0.7545 0.9850; 0.3295 0.6628 0.2429; 0.3290 0.4872 0.5058; 0.5052 0.7598 0.5141; 0.6693 0.1607 0.2510; 0.8363 0.4128 0.2536; 0.6715 0.6689 0.2508; 0.8386 0.9207 0.7507", "N": "0.9874 0.9971 0.1846; 0.1737 0.2444 0.1806; 0.9960 0.1695 0.4412; 0.1523 0.4153 0.4426; 0.9989 0.0116 0.6817; 0.1567 0.2517 0.6841; 0.9990 0.1677 0.9361; 0.1649 0.4058 0.9335; 0.9989 0.5066 0.1901; 0.1562 0.7460 0.1935; 0.9910 0.6598 0.4406; 0.1556 0.9237 0.4385; 0.9957 0.4964 0.6933; 0.1542 0.7464 0.6983; 0.9973 0.6629 0.9304; 0.1575 0.9281 0.9451; 0.3443 0.0064 0.1984; 0.5001 0.2527 0.1934; 0.3320 0.1848 0.4364; 0.5113 0.4159 0.4387; 0.3424 0.9923 0.6832; 0.5102 0.2476 0.6842; 0.3275 0.1723 0.9337; 0.5074 0.4206 0.9415; 0.3423 0.4937 0.1977; 0.5013 0.7582 0.1903; 0.3329 0.6689 0.4432; 0.5125 0.9201 0.4349; 0.3243 0.4932 0.6946; 0.5114 0.7497 0.7043; 0.3284 0.6662 0.9507; 0.5033 0.9211 0.9327; 0.6700 0.9907 0.1944; 0.8326 0.2504 0.1771; 0.6707 0.1666 0.4460; 0.8326 0.4138 0.4483; 0.6652 0.0031 0.6855; 0.8331 0.2510 0.6917; 0.6733 0.1697 0.9320; 0.8266 0.4125 0.9358; 0.6630 0.4974 0.1867; 0.8405 0.7527 0.1962; 0.6715 0.6615 0.4464; 0.8337 0.9151 0.4433; 0.6759 0.5034 0.6886; 0.8342 0.7446 0.6864; 0.6708 0.6573 0.9379; 0.8411 0.9188 0.9393"}}, "run_times": ["one phase's search with PET-MAD, and its r²SCAN+rVV10 relaxations in our DFT code, 6 runs (96 atoms): 144 to 277 s each on 8 vCPUs (AMD EPYC, AMD EPYC 9755, Intel Xeon).", "one route's r²SCAN+rVV10 relaxations and elastic bands in our DFT code, with starts and steps from PET-MAD (96 atoms): 1,034 s on 8 vCPUs (AMD EPYC 9755).", "r²SCAN+rVV10 single points in our DFT code, with a search for lower electronic states and Bader charges (96 atoms): 947 s on 8 vCPUs (AMD EPYC 9755).", "the phases, bands and saddle relaxed again in r²SCAN, in our DFT code, with steps from PET-MAD (96 atoms): 781 s on 8 vCPUs (AMD EPYC 9755).", "r²SCAN single points in our DFT code, with a search for lower electronic states (96 atoms): 665 s on 8 vCPUs (AMD EPYC 9755).", "the phases, bands and saddle relaxed again in PBEsol, in our DFT code, with steps from PET-MAD (96 atoms): 689 s on 8 vCPUs (AMD EPYC 9755).", "PBEsol single points in our DFT code, with a search for lower electronic states (96 atoms): 697 s on 8 vCPUs (AMD EPYC 9755).", "the phases, bands and saddle relaxed again in LDA, in our DFT code, with steps from PET-MAD (96 atoms): 711 s on 8 vCPUs (AMD EPYC 9755).", "LDA single points in our DFT code, with a search for lower electronic states (96 atoms): 731 s on 8 vCPUs (AMD EPYC 9755).", "HSE06 single points in our DFT code, with a search for lower electronic states (96 atoms): 135 s on one H100."]}